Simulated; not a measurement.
{"material": "amorphous Al₀.₇Hf₀.₃O₁N₀.₄₃ on 4H-SiC", "family": "amorphous insulators on GaN and silicon carbide", "design": {"channel": "4H-SiC", "host": "Al", "guest": "Hf", "share": 0.3, "nitrogen": 0.3}, "what": "one periodic stack of amorphous Al₀.₇Hf₀.₃O₁N₀.₄₃ and 4H-SiC(0001), with two interfaces", "formula": "Al33Hf14C120H24N23O55Si120", "method": "Quenched from the melt with the learned potential PET-MAD, and partly relaxed in r²SCAN with the channel's inner planes held. The barriers use this stack's line-up, HSE06 edges for the channel, and dielectric-dependent PBE0 edges for the vibrating glass. The channel is two mirrored halves, whose backs are capped with hydrogen and face each other across a gap.", "check_against_measurements": {"summary": "Barriers for holes were compared with 18 photoemission values from three groups, mostly of simple oxides on GaN. A change of insulator within one group's values was 0.63 eV off, against 1.03 eV for predicting no change, but among the metal oxides alone it was hardly better than predicting no change. Barriers for electrons failed the same check (1.6 eV off, no better than no change), and oxynitrides, the interface's own dipole and the other properties are unchecked.", "properties": {"barrier for holes": {"bar": "missed, with an error in a change of 0.63 eV, where 0.5 was allowed and predicting no change gives 1.03", "least_change_taken_as_resolved": "0.65 eV"}}, "failed": {"barrier for electrons": "an error in a change of 1.63 eV, against a bar of 0.50 and 1.60 for predicting no change"}}, "known_limit": "Against 12 measured cases on GaN and SiC, ten of this method's conduction edges were within about 0.8 eV, as often high as low. MgO's was about 3 eV too low, and that of an oxide of Al and Ti 1.5 eV too high. So a change in the barrier for electrons between insulators was no better than predicting none.", "caveats": ["By our own rule, a cell is partly crystallised if its cations' strongest Bragg peak is over half a perfect crystal's. Glassy ones have 0.15 to 0.4 of it, and some lie between.", "The hybrid's gaps of these glasses can miss those of real films by about 2 eV either way. Silica's is 9.9 eV against a measured 8.9 (Afanas'ev and Stesmans, 2000), and MgO's barriers on GaN are 2.3 eV for holes and 0.1 for electrons, against a measured 1.2 and 2.8 (Supardan and colleagues, 2019)."], "against_photoemission": "This very pair wasn't compared. In the check's Al₂Hf₂O₇ on 4H-SiC, the insulator's conduction edge over the channel's valence edge is 0.24 eV below one group's measured value, and the barrier for holes is 1.01 eV above one group's measured value. Nitrogen moves the valence edge, and this design may miss by another amount.", "quench_ps": 13.8, "partly_crystallised": false, "strongest_bragg_peak_of_the_cations": 0.212, "barriers_ev": {"electrons": 0.803, "holes": 1.123}, "r2scan_gap_at_one_k_point_ev": 2.567, "largest_force_left_ev_angstrom": 0.062, "structure_from_learned_potential": {"lattice_angstrom": [[9.228, 5.328, 0.0], [-9.228, 5.328, 0.0], [0.0, 0.0, 44.984]], "sites_fractional": [["Si", 0.0007, 0.5017, 0.6115], ["Si", 0.1687, 0.8354, 0.6089], ["Si", 0.9966, 0.9999, 0.6094], ["Si", 0.1597, 0.3287, 0.6132], ["Si", 0.3287, 0.6616, 0.6098], ["Si", 0.33, 0.1678, 0.6097], ["Si", 0.4952, 0.5022, 0.6077], ["Si", 0.6647, 0.8346, 0.6073], ["Si", 0.5008, 0.0018, 0.6056], ["Si", 0.6654, 0.3399, 0.6103], ["Si", 0.8371, 0.6692, 0.609], ["Si", 0.8313, 0.1712, 0.6089], ["C", 0.1656, 0.6663, 0.5958], ["C", 0.3333, 0.0028, 0.5945], ["C", 0.163, 0.1664, 0.5965], ["C", 0.3264, 0.4958, 0.5955], ["C", 0.4964, 0.8306, 0.5948], ["C", 0.4971, 0.3353, 0.5953], ["C", 0.6674, 0.6679, 0.5955], ["C", 0.8311, 0.0026, 0.5952], ["C", 0.6667, 0.1718, 0.5949], ["C", 0.8353, 0.5024, 0.5959], ["C", 0.0009, 0.836, 0.5952], ["C", 0.999, 0.3353, 0.5964], ["Si", 0.1661, 0.6659, 0.5536], ["Si", 0.3329, 0.0007, 0.5528], ["Si", 0.1661, 0.1671, 0.5539], ["Si", 0.3309, 0.4982, 0.5535], ["Si", 0.4988, 0.8321, 0.5527], ["Si", 0.4993, 0.3334, 0.5534], ["Si", 0.667, 0.6666, 0.5531], ["Si", 0.8333, 0.0009, 0.5531], ["Si", 0.6673, 0.1684, 0.553], ["Si", 0.8342, 0.5004, 0.5537], ["Si", 0.0003, 0.8339, 0.5532], ["Si", 0.0003, 0.3341, 0.554], ["C", 0.1667, 0.5, 0.5394], ["C", 0.3333, 0.8333, 0.5394], ["C", 0.1667, 1.0, 0.5394], ["C", 0.3333, 0.3333, 0.5394], ["C", 0.5, 0.6667, 0.5394], ["C", 0.5, 0.1667, 0.5394], ["C", 0.6667, 0.5, 0.5394], ["C", 0.8333, 0.8333, 0.5394], ["C", 0.6667, 1.0, 0.5394], ["C", 0.8333, 0.3333, 0.5394], ["C", 0.0, 0.6667, 0.5394], ["C", 0.0, 0.1667, 0.5394], ["Si", 0.1667, 0.5, 0.4973], ["Si", 0.3333, 0.8333, 0.4973], ["Si", 0.1667, 1.0, 0.4973], ["Si", 0.3333, 0.3333, 0.4973], ["Si", 0.5, 0.6667, 0.4973], ["Si", 0.5, 0.1667, 0.4973], ["Si", 0.6667, 0.5, 0.4973], ["Si", 0.8333, 0.8333, 0.4973], ["Si", 0.6667, 1.0, 0.4973], ["Si", 0.8333, 0.3333, 0.4973], ["Si", 0.0, 0.6667, 0.4973], ["Si", 0.0, 0.1667, 0.4973], ["C", 0.1667, 0.6667, 0.4832], ["C", 0.3333, 0.0, 0.4832], ["C", 0.1667, 0.1667, 0.4832], ["C", 0.3333, 0.5, 0.4832], ["C", 0.5, 0.8333, 0.4832], ["C", 0.5, 0.3333, 0.4832], ["C", 0.6667, 0.6667, 0.4832], ["C", 0.8333, 0.0, 0.4832], ["C", 0.6667, 0.1667, 0.4832], ["C", 0.8333, 0.5, 0.4832], ["C", 0.0, 0.8333, 0.4832], ["C", 0.0, 0.3333, 0.4832], ["Si", 0.1667, 0.6667, 0.4413], ["Si", 0.3333, 0.0, 0.4413], ["Si", 0.1667, 0.1667, 0.4413], ["Si", 0.3333, 0.5, 0.4413], ["Si", 0.5, 0.8333, 0.4413], ["Si", 0.5, 0.3333, 0.4413], ["Si", 0.6667, 0.6667, 0.4413], ["Si", 0.8333, 0.0, 0.4413], ["Si", 0.6667, 0.1667, 0.4413], ["Si", 0.8333, 0.5, 0.4413], ["Si", 0.0, 0.8333, 0.4413], ["Si", 0.0, 0.3333, 0.4413], ["C", 1.0, 0.5, 0.4274], ["C", 0.1667, 0.8333, 0.4274], ["C", 0.0, 0.0, 0.4274], ["C", 0.1667, 0.3333, 0.4274], ["C", 0.3333, 0.6667, 0.4274], ["C", 0.3333, 0.1667, 0.4274], ["C", 0.5, 0.5, 0.4274], ["C", 0.6667, 0.8333, 0.4274], ["C", 0.5, 1.0, 0.4274], ["C", 0.6667, 0.3333, 0.4274], ["C", 0.8333, 0.6667, 0.4274], ["C", 0.8333, 0.1667, 0.4274], ["Si", 1.0, 0.5, 0.3853], ["Si", 0.1667, 0.8333, 0.3853], ["Si", 0.0, 0.0, 0.3853], ["Si", 0.1667, 0.3333, 0.3853], ["Si", 0.3333, 0.6667, 0.3853], ["Si", 0.3333, 0.1667, 0.3853], ["Si", 0.5, 0.5, 0.3853], ["Si", 0.6667, 0.8333, 0.3853], ["Si", 0.5, 1.0, 0.3853], ["Si", 0.6667, 0.3333, 0.3853], ["Si", 0.8333, 0.6667, 0.3853], ["Si", 0.8333, 0.1667, 0.3853], ["C", 0.1667, 0.6667, 0.3713], ["C", 0.3333, 0.0, 0.3713], ["C", 0.1667, 0.1667, 0.3713], ["C", 0.3333, 0.5, 0.3713], ["C", 0.5, 0.8333, 0.3713], ["C", 0.5, 0.3333, 0.3713], ["C", 0.6667, 0.6667, 0.3713], ["C", 0.8333, 0.0, 0.3713], ["C", 0.6667, 0.1667, 0.3713], ["C", 0.8333, 0.5, 0.3713], ["C", 0.0, 0.8333, 0.3713], ["C", 0.0, 0.3333, 0.3713], ["H", 0.1667, 0.6667, 0.3475], ["H", 0.3333, 0.0, 0.3475], ["H", 0.1667, 0.1667, 0.3475], ["H", 0.3333, 0.5, 0.3475], ["H", 0.5, 0.8333, 0.3475], ["H", 0.5, 0.3333, 0.3475], ["H", 0.6667, 0.6667, 0.3475], ["H", 0.8333, 0.0, 0.3475], ["H", 0.6667, 0.1667, 0.3475], ["H", 0.8333, 0.5, 0.3475], ["H", 0.0, 0.8333, 0.3475], ["H", 0.0, 0.3333, 0.3475], ["Si", 0.001, 0.5072, 0.998], ["Si", 0.1736, 0.8386, 0.0], ["Si", 0.9976, 0.0008, 0.9981], ["Si", 0.1687, 0.3355, 0.9993], ["Si", 0.3353, 0.6666, 0.9989], ["Si", 0.3374, 0.1729, 0.0023], ["Si", 0.4962, 0.4978, 0.001], ["Si", 0.6682, 0.8368, 0.9976], ["Si", 0.5073, 0.0025, 0.0025], ["Si", 0.6681, 0.333, 0.0004], ["Si", 0.831, 0.6695, 0.0008], ["Si", 0.8386, 0.1683, 0.9982], ["C", 0.1698, 0.6699, 0.013], ["C", 0.3394, 0.0054, 0.0145], ["C", 0.1656, 0.1667, 0.0132], ["C", 0.3314, 0.4998, 0.0144], ["C", 0.502, 0.8334, 0.0136], ["C", 0.5031, 0.336, 0.0149], ["C", 0.6638, 0.6687, 0.0132], ["C", 0.834, 0.0005, 0.0133], ["C", 0.6728, 0.1684, 0.0144], ["C", 0.8332, 0.503, 0.0138], ["C", 0.0028, 0.8367, 0.0128], ["C", 0.0024, 0.3375, 0.0121], ["Si", 0.167, 0.6668, 0.0554], ["Si", 0.3344, 0.0008, 0.0565], ["Si", 0.1656, 0.1664, 0.0558], ["Si", 0.3323, 0.4998, 0.0561], ["Si", 0.5007, 0.833, 0.0559], ["Si", 0.5009, 0.3341, 0.0566], ["Si", 0.666, 0.6674, 0.0557], ["Si", 0.8332, 0.9999, 0.0554], ["Si", 0.6684, 0.167, 0.0562], ["Si", 0.8334, 0.5006, 0.0558], ["Si", 0.0005, 0.8341, 0.0556], ["Si", 0.0004, 0.3342, 0.0551], ["C", 0.1667, 0.5, 0.0698], ["C", 0.3333, 0.8333, 0.0698], ["C", 0.1667, 1.0, 0.0698], ["C", 0.3333, 0.3333, 0.0698], ["C", 0.5, 0.6667, 0.0698], ["C", 0.5, 0.1667, 0.0698], ["C", 0.6667, 0.5, 0.0698], ["C", 0.8333, 0.8333, 0.0698], ["C", 0.6667, 1.0, 0.0698], ["C", 0.8333, 0.3333, 0.0698], ["C", 0.0, 0.6667, 0.0698], ["C", 0.0, 0.1667, 0.0698], ["Si", 0.1667, 0.5, 0.1119], ["Si", 0.3333, 0.8333, 0.1119], ["Si", 0.1667, 1.0, 0.1119], ["Si", 0.3333, 0.3333, 0.1119], ["Si", 0.5, 0.6667, 0.1119], ["Si", 0.5, 0.1667, 0.1119], ["Si", 0.6667, 0.5, 0.1119], ["Si", 0.8333, 0.8333, 0.1119], ["Si", 0.6667, 1.0, 0.1119], ["Si", 0.8333, 0.3333, 0.1119], ["Si", 0.0, 0.6667, 0.1119], ["Si", 0.0, 0.1667, 0.1119], ["C", 0.1667, 0.6667, 0.126], ["C", 0.3333, 0.0, 0.126], ["C", 0.1667, 0.1667, 0.126], ["C", 0.3333, 0.5, 0.126], ["C", 0.5, 0.8333, 0.126], ["C", 0.5, 0.3333, 0.126], ["C", 0.6667, 0.6667, 0.126], ["C", 0.8333, 0.0, 0.126], ["C", 0.6667, 0.1667, 0.126], ["C", 0.8333, 0.5, 0.126], ["C", 0.0, 0.8333, 0.126], ["C", 0.0, 0.3333, 0.126], ["Si", 0.1667, 0.6667, 0.1679], ["Si", 0.3333, 0.0, 0.1679], ["Si", 0.1667, 0.1667, 0.1679], ["Si", 0.3333, 0.5, 0.1679], ["Si", 0.5, 0.8333, 0.1679], ["Si", 0.5, 0.3333, 0.1679], ["Si", 0.6667, 0.6667, 0.1679], ["Si", 0.8333, 0.0, 0.1679], ["Si", 0.6667, 0.1667, 0.1679], ["Si", 0.8333, 0.5, 0.1679], ["Si", 0.0, 0.8333, 0.1679], ["Si", 0.0, 0.3333, 0.1679], ["C", 1.0, 0.5, 0.1818], ["C", 0.1667, 0.8333, 0.1818], ["C", 0.0, 0.0, 0.1818], ["C", 0.1667, 0.3333, 0.1818], ["C", 0.3333, 0.6667, 0.1818], ["C", 0.3333, 0.1667, 0.1818], ["C", 0.5, 0.5, 0.1818], ["C", 0.6667, 0.8333, 0.1818], ["C", 0.5, 1.0, 0.1818], ["C", 0.6667, 0.3333, 0.1818], ["C", 0.8333, 0.6667, 0.1818], ["C", 0.8333, 0.1667, 0.1818], ["Si", 1.0, 0.5, 0.2239], ["Si", 0.1667, 0.8333, 0.2239], ["Si", 0.0, 0.0, 0.2239], ["Si", 0.1667, 0.3333, 0.2239], ["Si", 0.3333, 0.6667, 0.2239], ["Si", 0.3333, 0.1667, 0.2239], ["Si", 0.5, 0.5, 0.2239], ["Si", 0.6667, 0.8333, 0.2239], ["Si", 0.5, 1.0, 0.2239], ["Si", 0.6667, 0.3333, 0.2239], ["Si", 0.8333, 0.6667, 0.2239], ["Si", 0.8333, 0.1667, 0.2239], ["C", 0.1667, 0.6667, 0.2379], ["C", 0.3333, 0.0, 0.2379], ["C", 0.1667, 0.1667, 0.2379], ["C", 0.3333, 0.5, 0.2379], ["C", 0.5, 0.8333, 0.2379], ["C", 0.5, 0.3333, 0.2379], ["C", 0.6667, 0.6667, 0.2379], ["C", 0.8333, 0.0, 0.2379], ["C", 0.6667, 0.1667, 0.2379], ["C", 0.8333, 0.5, 0.2379], ["C", 0.0, 0.8333, 0.2379], ["C", 0.0, 0.3333, 0.2379], ["H", 0.1667, 0.6667, 0.2617], ["H", 0.3333, 0.0, 0.2617], ["H", 0.1667, 0.1667, 0.2617], ["H", 0.3333, 0.5, 0.2617], ["H", 0.5, 0.8333, 0.2617], ["H", 0.5, 0.3333, 0.2617], ["H", 0.6667, 0.6667, 0.2617], ["H", 0.8333, 0.0, 0.2617], ["H", 0.6667, 0.1667, 0.2617], ["H", 0.8333, 0.5, 0.2617], ["H", 0.0, 0.8333, 0.2617], ["H", 0.0, 0.3333, 0.2617], ["O", 0.1491, 0.6687, 0.8822], ["N", 0.0047, 0.5049, 0.6507], ["O", 0.5835, 0.6518, 0.7951], ["O", 0.6687, 0.9937, 0.7991], ["O", 0.858, 0.6892, 0.6458], ["Al", 0.1839, 0.4216, 0.7743], ["O", 0.4066, 0.9362, 0.7446], ["O", 0.3577, 0.0559, 0.9143], ["O", 0.415, 0.3304, 0.6964], ["Hf", 0.4265, 0.2024, 0.8319], ["Al", 0.0121, 0.7331, 0.8825], ["Al", 0.6269, 0.6813, 0.7569], ["O", 0.9894, 0.3129, 0.9106], ["O", 0.5657, 0.8025, 0.7464], ["Al", 0.8811, 0.4608, 0.7786], ["N", 0.475, 0.7796, 0.9014], ["Hf", 0.8133, 0.8088, 0.6753], ["Al", 0.0673, 0.5134, 0.7345], ["Al", 0.4477, 0.6103, 0.8236], ["Hf", 0.0102, 0.0091, 0.8526], ["N", 0.9877, 0.3735, 0.7693], ["Hf", 0.6443, 0.5134, 0.8904], ["N", 0.842, 0.163, 0.9593], ["N", 0.5949, 0.2981, 0.8658], ["O", 0.8436, 0.5337, 0.6992], ["O", 0.1603, 0.9782, 0.7619], ["N", 0.8871, 0.055, 0.7611], ["Al", 0.9388, 0.6421, 0.9406], ["N", 0.8786, 0.0008, 0.8882], ["Al", 0.8575, 0.041, 0.8043], ["N", 0.9864, 0.3502, 0.7061], ["N", 0.6644, 0.3586, 0.6478], ["N", 0.5843, 0.6129, 0.8526], ["O", 0.2223, 0.3252, 0.7481], ["O", 0.4567, 0.1935, 0.7489], ["Al", 0.1471, 0.4647, 0.6741], ["O", 0.8338, 0.0058, 0.6909], ["Hf", 0.852, 0.1662, 0.8724], ["O", 0.6582, 0.8335, 0.6445], ["O", 0.126, 0.9245, 0.8708], ["Hf", 0.6573, 0.0032, 0.6725], ["N", 0.9768, 0.1784, 0.8341], ["Al", 0.8375, 0.6013, 0.7354], ["O", 0.8295, 0.6873, 0.9642], ["Hf", 0.8184, 0.3606, 0.6766], ["Al", 0.7967, 0.4367, 0.8505], ["Al", 0.4725, 0.6476, 0.67], ["N", 0.186, 0.8447, 0.6467], ["Hf", 0.8278, 0.3482, 0.9372], ["N", 0.8069, 0.4991, 0.9138], ["O", 0.4877, 0.8243, 0.6889], ["O", 0.504, 0.3559, 0.8027], ["Al", 0.5434, 0.367, 0.7651], ["O", 0.1715, 0.1663, 0.9193], ["O", 0.2318, 0.1898, 0.8417], ["O", 0.1747, 0.3191, 0.9618], ["Hf", 0.4947, 0.6586, 0.9342], ["Al", 0.681, 0.9795, 0.7607], ["N", 0.3436, 0.1684, 0.6483], ["O", 0.6663, 0.127, 0.9117], ["O", 0.9767, 0.9966, 0.646], ["O", 0.4712, 0.4784, 0.9651], ["Al", 0.5243, 0.1099, 0.7244], ["O", 0.352, 0.6626, 0.9631], ["O", 0.2035, 0.8665, 0.9643], ["O", 0.5019, 0.9988, 0.6427], ["Al", 0.0115, 0.1452, 0.672], ["Hf", 0.0408, 0.6984, 0.6749], ["Al", 0.3489, 0.7855, 0.8725], ["Al", 0.5002, 0.3551, 0.6605], ["O", 0.2746, 0.4528, 0.8092], ["N", 0.9867, 0.5192, 0.9606], ["O", 0.357, 0.0409, 0.6972], ["O", 0.6954, 0.7147, 0.9103], ["O", 0.3288, 0.6403, 0.6462], ["N", 0.0051, 0.8134, 0.9195], ["Hf", 0.9943, 0.9556, 0.7401], ["Al", 0.0832, 0.4726, 0.8834], ["O", 0.9912, 0.6101, 0.7529], ["O", 0.3275, 0.5353, 0.6976], ["N", 0.6706, 0.8441, 0.9577], ["N", 0.8449, 0.6265, 0.8607], ["N", 0.1384, 0.3139, 0.6513], ["Hf", 0.6379, 0.8175, 0.8721], ["Al", 0.3396, 0.0255, 0.7702], ["O", 0.6393, 0.1625, 0.6916], ["O", 0.9199, 0.3863, 0.8621], ["O", 0.6972, 0.1301, 0.7416], ["O", 0.2097, 0.4419, 0.8671], ["Al", 0.9034, 0.2248, 0.7417], ["N", 0.862, 0.8808, 0.8226], ["Al", 0.3325, 0.3173, 0.941], ["O", 0.819, 0.1697, 0.6463], ["Al", 0.8453, 0.8335, 0.9374], ["O", 0.1635, 0.6564, 0.7039], ["O", 0.5103, 0.006, 0.9642], ["O", 0.4171, 0.9782, 0.8642], ["Al", 0.6657, 0.0137, 0.9437], ["O", 0.1094, 0.1134, 0.7015], ["O", 0.7272, 0.434, 0.756], ["Al", 0.358, 0.4191, 0.7224], ["Al", 0.1745, 0.3227, 0.8382], ["Hf", 0.3689, 0.7516, 0.7262], ["O", 0.4463, 0.4463, 0.9127], ["O", 0.6697, 0.0213, 0.8544], ["Al", 0.3517, 0.0014, 0.6587], ["O", 0.6266, 0.6696, 0.6903], ["N", 0.8157, 0.7502, 0.7482], ["O", 0.3476, 0.1768, 0.9648], ["O", 0.4905, 0.505, 0.6449], ["Al", 0.5171, 0.9581, 0.826], ["Al", 0.3594, 0.0216, 0.9521], ["Al", 0.278, 0.1511, 0.689], ["O", 0.8156, 0.4857, 0.8121], ["Al", 0.5204, 0.1196, 0.8893], ["O", 0.981, 0.0025, 0.9606], ["Al", 0.0212, 0.1849, 0.9384], ["Al", 0.1611, 0.9963, 0.9087], ["N", 0.4213, 0.0447, 0.8064], ["Hf", 0.7508, 0.6608, 0.8227], ["O", 0.9825, 0.8258, 0.6991], ["O", 0.2476, 0.5888, 0.7536], ["O", 0.5151, 0.4982, 0.7452], ["O", 0.6645, 0.3162, 0.9647], ["N", 0.4401, 0.7654, 0.8386]]}, "structure_after_r2scan": {"lattice_angstrom": [[9.228, 5.328, 0.0], [-9.228, 5.328, 0.0], [0.0, 0.0, 44.984]], "sites_fractional": [["Si", 0.9992, 0.499, 0.6109], ["Si", 0.167, 0.8324, 0.6091], ["Si", 0.9958, 0.9993, 0.6099], ["Si", 0.1588, 0.3267, 0.6139], ["Si", 0.3299, 0.6608, 0.6094], ["Si", 0.3286, 0.1648, 0.6098], ["Si", 0.4962, 0.5007, 0.6082], ["Si", 0.6641, 0.8327, 0.6074], ["Si", 0.4999, 0.9996, 0.6059], ["Si", 0.6646, 0.3371, 0.61], ["Si", 0.8378, 0.6682, 0.6092], ["Si", 0.8297, 0.1684, 0.6088], ["C", 0.1657, 0.6644, 0.5958], ["C", 0.3324, 0.0003, 0.5946], ["C", 0.1627, 0.1653, 0.5966], ["C", 0.3275, 0.4949, 0.5958], ["C", 0.4963, 0.8294, 0.5948], ["C", 0.4962, 0.3334, 0.5954], ["C", 0.6676, 0.6665, 0.5958], ["C", 0.83, 0.0008, 0.5953], ["C", 0.6652, 0.169, 0.5947], ["C", 0.8343, 0.5008, 0.5957], ["C", 0.0005, 0.835, 0.5952], ["C", 0.9982, 0.3325, 0.5963], ["Si", 0.1662, 0.6656, 0.5536], ["Si", 0.3327, 0.0002, 0.5529], ["Si", 0.166, 0.167, 0.5541], ["Si", 0.331, 0.4979, 0.5537], ["Si", 0.4988, 0.8319, 0.5528], ["Si", 0.499, 0.3331, 0.5534], ["Si", 0.6672, 0.6664, 0.5532], ["Si", 0.833, 0.0005, 0.5532], ["Si", 0.6669, 0.1679, 0.553], ["Si", 0.834, 0.5002, 0.5536], ["Si", 0.0004, 0.8338, 0.5534], ["Si", 0.0001, 0.3334, 0.554], ["C", 0.1667, 0.5, 0.5394], ["C", 0.3333, 0.8333, 0.5394], ["C", 0.1667, 1.0, 0.5394], ["C", 0.3333, 0.3333, 0.5394], ["C", 0.5, 0.6667, 0.5394], ["C", 0.5, 0.1667, 0.5394], ["C", 0.6667, 0.5, 0.5394], ["C", 0.8333, 0.8333, 0.5394], ["C", 0.6667, 1.0, 0.5394], ["C", 0.8333, 0.3333, 0.5394], ["C", 0.0, 0.6667, 0.5394], ["C", 0.0, 0.1667, 0.5394], ["Si", 0.1667, 0.5, 0.4973], ["Si", 0.3333, 0.8333, 0.4973], ["Si", 0.1667, 1.0, 0.4973], ["Si", 0.3333, 0.3333, 0.4973], ["Si", 0.5, 0.6667, 0.4973], ["Si", 0.5, 0.1667, 0.4973], ["Si", 0.6667, 0.5, 0.4973], ["Si", 0.8333, 0.8333, 0.4973], ["Si", 0.6667, 1.0, 0.4973], ["Si", 0.8333, 0.3333, 0.4973], ["Si", 0.0, 0.6667, 0.4973], ["Si", 0.0, 0.1667, 0.4973], ["C", 0.1667, 0.6667, 0.4832], ["C", 0.3333, 0.0, 0.4832], ["C", 0.1667, 0.1667, 0.4832], ["C", 0.3333, 0.5, 0.4832], ["C", 0.5, 0.8333, 0.4832], ["C", 0.5, 0.3333, 0.4832], ["C", 0.6667, 0.6667, 0.4832], ["C", 0.8333, 0.0, 0.4832], ["C", 0.6667, 0.1667, 0.4832], ["C", 0.8333, 0.5, 0.4832], ["C", 0.0, 0.8333, 0.4832], ["C", 0.0, 0.3333, 0.4832], ["Si", 0.1667, 0.6667, 0.4413], ["Si", 0.3333, 0.0, 0.4413], ["Si", 0.1667, 0.1667, 0.4413], ["Si", 0.3333, 0.5, 0.4413], ["Si", 0.5, 0.8333, 0.4413], ["Si", 0.5, 0.3333, 0.4413], ["Si", 0.6667, 0.6667, 0.4413], ["Si", 0.8333, 0.0, 0.4413], ["Si", 0.6667, 0.1667, 0.4413], ["Si", 0.8333, 0.5, 0.4413], ["Si", 0.0, 0.8333, 0.4413], ["Si", 0.0, 0.3333, 0.4413], ["C", 1.0, 0.5, 0.4274], ["C", 0.1667, 0.8333, 0.4274], ["C", 0.0, 0.0, 0.4274], ["C", 0.1667, 0.3333, 0.4274], ["C", 0.3333, 0.6667, 0.4274], ["C", 0.3333, 0.1667, 0.4274], ["C", 0.5, 0.5, 0.4274], ["C", 0.6667, 0.8333, 0.4274], ["C", 0.5, 1.0, 0.4274], ["C", 0.6667, 0.3333, 0.4274], ["C", 0.8333, 0.6667, 0.4274], ["C", 0.8333, 0.1667, 0.4274], ["Si", 1.0, 0.5, 0.3853], ["Si", 0.1667, 0.8333, 0.3853], ["Si", 0.0, 0.0, 0.3853], ["Si", 0.1667, 0.3333, 0.3853], ["Si", 0.3333, 0.6667, 0.3853], ["Si", 0.3333, 0.1667, 0.3853], ["Si", 0.5, 0.5, 0.3853], ["Si", 0.6667, 0.8333, 0.3853], ["Si", 0.5, 1.0, 0.3853], ["Si", 0.6667, 0.3333, 0.3853], ["Si", 0.8333, 0.6667, 0.3853], ["Si", 0.8333, 0.1667, 0.3853], ["C", 0.1667, 0.6667, 0.3713], ["C", 0.3333, 0.0, 0.3713], ["C", 0.1667, 0.1667, 0.3713], ["C", 0.3333, 0.5, 0.3713], ["C", 0.5, 0.8333, 0.3713], ["C", 0.5, 0.3333, 0.3713], ["C", 0.6667, 0.6667, 0.3713], ["C", 0.8333, 0.0, 0.3713], ["C", 0.6667, 0.1667, 0.3713], ["C", 0.8333, 0.5, 0.3713], ["C", 0.0, 0.8333, 0.3713], ["C", 0.0, 0.3333, 0.3713], ["H", 0.1667, 0.6667, 0.3475], ["H", 0.3333, 0.0, 0.3475], ["H", 0.1667, 0.1667, 0.3475], ["H", 0.3333, 0.5, 0.3475], ["H", 0.5, 0.8333, 0.3475], ["H", 0.5, 0.3333, 0.3475], ["H", 0.6667, 0.6667, 0.3475], ["H", 0.8333, 0.0, 0.3475], ["H", 0.6667, 0.1667, 0.3475], ["H", 0.8333, 0.5, 0.3475], ["H", 0.0, 0.8333, 0.3475], ["H", 0.0, 0.3333, 0.3475], ["Si", 0.0007, 0.5047, 0.9981], ["Si", 0.1729, 0.8362, 0.0002], ["Si", 0.9971, 0.9979, 0.9983], ["Si", 0.1689, 0.3334, 0.9994], ["Si", 0.3355, 0.6649, 0.9991], ["Si", 0.3371, 0.1704, 0.0023], ["Si", 0.4959, 0.4952, 0.001], ["Si", 0.6683, 0.8343, 0.9976], ["Si", 0.5067, 0.0006, 0.0025], ["Si", 0.6679, 0.3309, 0.0004], ["Si", 0.8307, 0.6667, 0.0009], ["Si", 0.8382, 0.1658, 0.9984], ["C", 0.1697, 0.6679, 0.0131], ["C", 0.3389, 0.0034, 0.0146], ["C", 0.1657, 0.1646, 0.0132], ["C", 0.3315, 0.4981, 0.0145], ["C", 0.5021, 0.8321, 0.0137], ["C", 0.5028, 0.3338, 0.0149], ["C", 0.6638, 0.6663, 0.0132], ["C", 0.8341, 0.9985, 0.0135], ["C", 0.6721, 0.1665, 0.0145], ["C", 0.8329, 0.5008, 0.014], ["C", 0.0023, 0.8342, 0.0129], ["C", 0.0027, 0.3356, 0.0122], ["Si", 0.1669, 0.6664, 0.0554], ["Si", 0.3345, 0.0006, 0.0565], ["Si", 0.1656, 0.166, 0.0557], ["Si", 0.3322, 0.4994, 0.056], ["Si", 0.5008, 0.8328, 0.0558], ["Si", 0.5009, 0.3337, 0.0565], ["Si", 0.6658, 0.6669, 0.0556], ["Si", 0.833, 0.9994, 0.0554], ["Si", 0.6683, 0.1667, 0.0561], ["Si", 0.8332, 0.5001, 0.0557], ["Si", 0.0004, 0.8337, 0.0555], ["Si", 0.0005, 0.3339, 0.055], ["C", 0.1667, 0.5, 0.0698], ["C", 0.3333, 0.8333, 0.0698], ["C", 0.1667, 1.0, 0.0698], ["C", 0.3333, 0.3333, 0.0698], ["C", 0.5, 0.6667, 0.0698], ["C", 0.5, 0.1667, 0.0698], ["C", 0.6667, 0.5, 0.0698], ["C", 0.8333, 0.8333, 0.0698], ["C", 0.6667, 1.0, 0.0698], ["C", 0.8333, 0.3333, 0.0698], ["C", 0.0, 0.6667, 0.0698], ["C", 0.0, 0.1667, 0.0698], ["Si", 0.1667, 0.5, 0.1119], ["Si", 0.3333, 0.8333, 0.1119], ["Si", 0.1667, 1.0, 0.1119], ["Si", 0.3333, 0.3333, 0.1119], ["Si", 0.5, 0.6667, 0.1119], ["Si", 0.5, 0.1667, 0.1119], ["Si", 0.6667, 0.5, 0.1119], ["Si", 0.8333, 0.8333, 0.1119], ["Si", 0.6667, 1.0, 0.1119], ["Si", 0.8333, 0.3333, 0.1119], ["Si", 0.0, 0.6667, 0.1119], ["Si", 0.0, 0.1667, 0.1119], ["C", 0.1667, 0.6667, 0.126], ["C", 0.3333, 0.0, 0.126], ["C", 0.1667, 0.1667, 0.126], ["C", 0.3333, 0.5, 0.126], ["C", 0.5, 0.8333, 0.126], ["C", 0.5, 0.3333, 0.126], ["C", 0.6667, 0.6667, 0.126], ["C", 0.8333, 0.0, 0.126], ["C", 0.6667, 0.1667, 0.126], ["C", 0.8333, 0.5, 0.126], ["C", 0.0, 0.8333, 0.126], ["C", 0.0, 0.3333, 0.126], ["Si", 0.1667, 0.6667, 0.1679], ["Si", 0.3333, 0.0, 0.1679], ["Si", 0.1667, 0.1667, 0.1679], ["Si", 0.3333, 0.5, 0.1679], ["Si", 0.5, 0.8333, 0.1679], ["Si", 0.5, 0.3333, 0.1679], ["Si", 0.6667, 0.6667, 0.1679], ["Si", 0.8333, 0.0, 0.1679], ["Si", 0.6667, 0.1667, 0.1679], ["Si", 0.8333, 0.5, 0.1679], ["Si", 0.0, 0.8333, 0.1679], ["Si", 0.0, 0.3333, 0.1679], ["C", 1.0, 0.5, 0.1818], ["C", 0.1667, 0.8333, 0.1818], ["C", 0.0, 0.0, 0.1818], ["C", 0.1667, 0.3333, 0.1818], ["C", 0.3333, 0.6667, 0.1818], ["C", 0.3333, 0.1667, 0.1818], ["C", 0.5, 0.5, 0.1818], ["C", 0.6667, 0.8333, 0.1818], ["C", 0.5, 1.0, 0.1818], ["C", 0.6667, 0.3333, 0.1818], ["C", 0.8333, 0.6667, 0.1818], ["C", 0.8333, 0.1667, 0.1818], ["Si", 1.0, 0.5, 0.2239], ["Si", 0.1667, 0.8333, 0.2239], ["Si", 0.0, 0.0, 0.2239], ["Si", 0.1667, 0.3333, 0.2239], ["Si", 0.3333, 0.6667, 0.2239], ["Si", 0.3333, 0.1667, 0.2239], ["Si", 0.5, 0.5, 0.2239], ["Si", 0.6667, 0.8333, 0.2239], ["Si", 0.5, 1.0, 0.2239], ["Si", 0.6667, 0.3333, 0.2239], ["Si", 0.8333, 0.6667, 0.2239], ["Si", 0.8333, 0.1667, 0.2239], ["C", 0.1667, 0.6667, 0.2379], ["C", 0.3333, 0.0, 0.2379], ["C", 0.1667, 0.1667, 0.2379], ["C", 0.3333, 0.5, 0.2379], ["C", 0.5, 0.8333, 0.2379], ["C", 0.5, 0.3333, 0.2379], ["C", 0.6667, 0.6667, 0.2379], ["C", 0.8333, 0.0, 0.2379], ["C", 0.6667, 0.1667, 0.2379], ["C", 0.8333, 0.5, 0.2379], ["C", 0.0, 0.8333, 0.2379], ["C", 0.0, 0.3333, 0.2379], ["H", 0.1667, 0.6667, 0.2617], ["H", 0.3333, 0.0, 0.2617], ["H", 0.1667, 0.1667, 0.2617], ["H", 0.3333, 0.5, 0.2617], ["H", 0.5, 0.8333, 0.2617], ["H", 0.5, 0.3333, 0.2617], ["H", 0.6667, 0.6667, 0.2617], ["H", 0.8333, 0.0, 0.2617], ["H", 0.6667, 0.1667, 0.2617], ["H", 0.8333, 0.5, 0.2617], ["H", 0.0, 0.8333, 0.2617], ["H", 0.0, 0.3333, 0.2617], ["O", 0.1446, 0.6543, 0.8826], ["N", 0.0044, 0.5022, 0.6499], ["O", 0.5771, 0.6364, 0.7957], ["O", 0.66, 0.9746, 0.7998], ["O", 0.8617, 0.6871, 0.6461], ["Al", 0.1803, 0.4024, 0.7736], ["O", 0.3927, 0.914, 0.7442], ["O", 0.3553, 0.0487, 0.9142], ["O", 0.4147, 0.3196, 0.6962], ["Hf", 0.4227, 0.1884, 0.832], ["Al", 0.0056, 0.7183, 0.883], ["Al", 0.6259, 0.6634, 0.758], ["O", 0.988, 0.3026, 0.9111], ["O", 0.5575, 0.7788, 0.747], ["Al", 0.8816, 0.4425, 0.7778], ["N", 0.4706, 0.765, 0.9015], ["Hf", 0.831, 0.8246, 0.6743], ["Al", 0.0604, 0.483, 0.7323], ["Al", 0.4433, 0.5945, 0.8243], ["Hf", 0.0064, 0.9955, 0.8526], ["N", 0.983, 0.3498, 0.7681], ["Hf", 0.6416, 0.5029, 0.89], ["N", 0.8413, 0.1592, 0.9597], ["N", 0.5929, 0.2841, 0.8656], ["O", 0.8433, 0.5185, 0.6991], ["O", 0.1544, 0.9616, 0.7639], ["N", 0.8758, 0.0318, 0.7619], ["Al", 0.9378, 0.6367, 0.9408], ["N", 0.8735, 0.9858, 0.8885], ["Al", 0.8491, 0.0242, 0.805], ["N", 0.9696, 0.3101, 0.7056], ["N", 0.6629, 0.3517, 0.6475], ["N", 0.5832, 0.5989, 0.8525], ["O", 0.2301, 0.3146, 0.7479], ["O", 0.4504, 0.1747, 0.7494], ["Al", 0.1766, 0.4962, 0.6694], ["O", 0.8317, 0.0086, 0.6915], ["Hf", 0.8462, 0.1521, 0.8728], ["O", 0.6534, 0.8279, 0.6447], ["O", 0.1221, 0.9121, 0.8711], ["Hf", 0.6548, 0.9997, 0.6729], ["N", 0.9707, 0.1632, 0.8343], ["Al", 0.8346, 0.5824, 0.7356], ["O", 0.828, 0.6819, 0.9643], ["Hf", 0.8156, 0.3494, 0.6752], ["Al", 0.7936, 0.4231, 0.8497], ["Al", 0.4907, 0.6538, 0.6701], ["N", 0.1812, 0.8366, 0.647], ["Hf", 0.8274, 0.3436, 0.937], ["N", 0.8099, 0.4959, 0.9135], ["O", 0.4878, 0.8208, 0.6894], ["O", 0.5024, 0.3398, 0.8026], ["Al", 0.5431, 0.3487, 0.7651], ["O", 0.1685, 0.1572, 0.9196], ["O", 0.2278, 0.1767, 0.8415], ["O", 0.1743, 0.3145, 0.9619], ["Hf", 0.4943, 0.6512, 0.9349], ["Al", 0.6692, 0.9555, 0.7616], ["N", 0.3417, 0.1622, 0.6483], ["O", 0.6636, 0.116, 0.9118], ["O", 0.975, 0.9961, 0.6459], ["O", 0.4692, 0.4731, 0.9652], ["Al", 0.513, 0.0902, 0.7241], ["O", 0.3532, 0.6599, 0.9633], ["O", 0.2031, 0.8629, 0.9645], ["O", 0.4988, 0.9938, 0.6428], ["Al", 0.0129, 0.1799, 0.68], ["Hf", 0.0358, 0.689, 0.6748], ["Al", 0.3435, 0.7696, 0.873], ["Al", 0.4986, 0.3473, 0.6604], ["O", 0.2688, 0.4379, 0.809], ["N", 0.9849, 0.5135, 0.9607], ["O", 0.3483, 0.0289, 0.6971], ["O", 0.6921, 0.7041, 0.9106], ["O", 0.3331, 0.6399, 0.6465], ["N", 0.0021, 0.8057, 0.9196], ["Hf", 0.987, 0.9335, 0.7425], ["Al", 0.0786, 0.4586, 0.8834], ["O", 0.9906, 0.5865, 0.7506], ["O", 0.3468, 0.5379, 0.6978], ["N", 0.6713, 0.84, 0.9578], ["N", 0.8414, 0.6135, 0.86], ["N", 0.1422, 0.3214, 0.6523], ["Hf", 0.6342, 0.8029, 0.8722], ["Al", 0.3346, 0.0079, 0.7709], ["O", 0.6326, 0.1564, 0.692], ["O", 0.9139, 0.3713, 0.8627], ["O", 0.6818, 0.1012, 0.7415], ["O", 0.2032, 0.4256, 0.8671], ["Al", 0.8864, 0.1965, 0.7419], ["N", 0.8558, 0.8668, 0.8233], ["Al", 0.3296, 0.309, 0.941], ["O", 0.8126, 0.1679, 0.646], ["Al", 0.8445, 0.8281, 0.9372], ["O", 0.1597, 0.6231, 0.7003], ["O", 0.51, 0.003, 0.9644], ["O", 0.4122, 0.9622, 0.8649], ["Al", 0.6658, 0.0088, 0.9441], ["O", 0.1046, 0.106, 0.7023], ["O", 0.7259, 0.4119, 0.7556], ["Al", 0.3646, 0.4118, 0.7222], ["Al", 0.1684, 0.3082, 0.8379], ["Hf", 0.3664, 0.7323, 0.7263], ["O", 0.4447, 0.4342, 0.9128], ["O", 0.6648, 0.0087, 0.8548], ["Al", 0.3473, 0.994, 0.6587], ["O", 0.6458, 0.6819, 0.6904], ["N", 0.8172, 0.7275, 0.753], ["O", 0.348, 0.1722, 0.9648], ["O", 0.4939, 0.5028, 0.6456], ["Al", 0.5102, 0.9419, 0.8271], ["Al", 0.3585, 0.0164, 0.952], ["Al", 0.2707, 0.1421, 0.6887], ["O", 0.8189, 0.4722, 0.8114], ["Al", 0.5166, 0.1065, 0.8892], ["O", 0.9795, 0.9977, 0.9609], ["Al", 0.02, 0.1792, 0.939], ["Al", 0.158, 0.9872, 0.9087], ["N", 0.4158, 0.028, 0.8072], ["Hf", 0.7515, 0.6491, 0.8215], ["O", 0.9773, 0.8132, 0.7012], ["O", 0.2394, 0.5669, 0.7523], ["O", 0.5217, 0.4836, 0.7448], ["O", 0.6657, 0.3136, 0.9646], ["N", 0.4352, 0.7496, 0.8393]]}, "definitions": "The barrier for holes is the channel's valence edge less the insulator's, and that for electrons is the insulator's conduction edge less the channel's. By our own rule, the glass's valence edge passes over one filled level for every 20 anions, which in oxides usually puts it 0.2 to 0.7 eV under the highest, and with nitrogen can put it further. Its conduction edge passes over up to as many empty levels that are spread over fewer than ten atoms.", "run_times": ["r²SCAN and HSE06 on the channel's crystal (8 atoms): 8 s on 16 vCPUs (Intel Xeon).", "melt, quench and vibrations of the glass with PET-MAD, 6 runs (122 atoms): 1,788 to 2,610 s each on 4 vCPUs (AMD EPYC, Intel Xeon).", "r²SCAN relaxation of the glass in the DFT code, 6 runs (122 atoms): 153 to 693 s each on 16 vCPUs (AMD EPYC).", "levels of the glass in the DFT code, once with HSE06 and twice with dielectric-dependent PBE0, 6 runs (122 atoms): 315 to 506 s each on 16 vCPUs (AMD EPYC).", "melt and quench of the insulator on the channel with PET-MAD, 10 runs (293 atoms): 1,330 to 4,044 s each on 16 vCPUs (AMD EPYC).", "r²SCAN relaxation of the stack in the DFT code, 10 runs (389 atoms): 214 to 770 s each on 16 vCPUs (AMD EPYC, Intel Xeon)."]}